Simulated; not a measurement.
{"formula": "C14H20N6O8S2Zn", "space_group": "P-1", "property": "effective masses", "method": {"name": "r²SCAN+rVV10 without spin–orbit coupling or phonons, as the bare bands' conductivity masses, averaged over each edge's carriers at 300 K", "program": "The DFT code and BoltzTraP2 26.3.1"}, "notes": ["A carrier's mass is the harmonic mean over directions.", "The distance to the next band is the least at one k-point, among the states within 0.1 eV of the edge.", "Coordinates of k are in the reciprocal axes of the conventional cell.", "The remaining notes are on the crystal's structure and ground state.", "In a crystal of molecules, the gap in r²SCAN+rVV10 was typically 35 to 45% narrower than by G₀W₀ in our tests."], "structure": {"cell": {"a": 6.86, "b": 7.83, "c": 9.516, "alpha": 92.02, "beta": 90.33, "gamma": 104.99}, "sites": [["Zn", "1a", 0, 0, 0], ["C", "2i", 0.0849, 0.3423, 0.8532], ["C", "2i", 0.109, 0.1116, 0.7035], ["C", "2i", 0.1429, 0.4644, 0.7503], ["C", "2i", 0.169, 0.2236, 0.594], ["C", "2i", 0.1872, 0.4046, 0.6175], ["C", "2i", 0.251, 0.5274, 0.5071], ["C", "2i", 0.3363, 0.6159, 0.2983], ["O", "2i", 0.1926, 0.1826, 0.1417], ["O", "2i", 0.2376, 0.8798, 0.9459], ["O", "2i", 0.2776, 0.4656, 0.3761], ["O", "2i", 0.5032, 0.9239, 0.7328], ["N", "2i", 0.0679, 0.1693, 0.8315], ["N", "2i", 0.2889, 0.6992, 0.5138], ["N", "2i", 0.3422, 0.7564, 0.3815], ["H", "2i", 0.0515, 0.3837, 0.9579], ["H", "2i", 0.0923, 0.9704, 0.6903], ["H", "2i", 0.1526, 0.6029, 0.7739], ["H", "2i", 0.2028, 0.1718, 0.4925], ["H", "2i", 0.251, 0.3079, 0.1241], ["H", "2i", 0.2953, 0.8153, 0.0142], ["H", "2i", 0.3029, 0.1431, 0.186], ["H", "2i", 0.34, 0.9157, 0.8729], ["H", "2i", 0.4235, 0.8449, 0.6589], ["H", "2i", 0.4398, 0.9617, 0.3128], ["S", "2i", 0.3919, 0.6001, 0.1278]], "relaxed_in": "r²SCAN+rVV10", "starting_structure": "a measured one from the Crystallography Open Database"}, "values": {"electron_mass_mₑ": 7.3, "electron_masses_by_direction_mₑ": {"at 7° from c": 3.3, "at 12° from the normal to the ac plane": 14, "at 11° from a": 31}, "electron_density_of_states_mass_mₑ": 7.7, "effective_density_of_conduction_states_at_300_K_per_cm3": 5.4e+20, "conduction_bottom_at": "zone-boundary point k = (0, 0, 0.5)", "distance_to_the_next_conduction_band_eV": 0.0, "hole_mass_mₑ": 6.5, "hole_masses_by_direction_mₑ": {"at 10° from [10−1]": 4.4, "at 11° from [101]": 4.8, "at 7° from the normal to the ac plane": 49}, "hole_density_of_states_mass_mₑ": 6.3, "effective_density_of_valence_states_at_300_K_per_cm3": 4e+20, "valence_top_at": "zone-boundary point k = (0, 0.5, −0.5)", "distance_to_the_next_valence_band_eV": 0.08}, "ground_state": {"method": "r²SCAN+rVV10", "program": "dft", "energy_above_hull_meV_per_atom": 219, "magnetic_order": "none"}, "notes_on_the_results": {"notes": ["The remaining notes are on the crystal's structure and ground state.", "Its volume ends 6% smaller than in the measured structure from which it began. The calculation leaves out thermal and zero-point expansion."], "on_the_method": {"known_error": "We have no test on crystals of molecules or on bands as narrow as its electrons' and holes', whose masses depend strongly on the functional, and whose real carriers often hop as small polarons."}}, "run_times": {"this_property": ["r²SCAN+rVV10 single point with band energies, 5 runs (51 atoms, 24 k-points): from 15 s (bands at 28 k-points) to 65 s (bands at 294 k-points) on 16 vCPUs, summing to 3.1 min.", "BoltzTraP2, band interpolation and Boltzmann transport (51 atoms, 4 bands, 347 irreducible k-points): 5 s on 4 vCPUs (AMD EPYC).", "Together these used 50 vCPU-minutes."]}}